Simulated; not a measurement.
{"formula": "MnCo2Al3", "space_group": "P4/mmm", "property": "phonon spectrum", "method": {"name": "harmonic phonons by finite displacements in r²SCAN", "program": "The DFT code for the forces and phonopy 4.13 for the interpolation, with our own scripts for the force constants and sums", "known_error": "In our tests on crystals that r²SCAN makes magnetic metals, the highest optical frequency at Γ, without any longitudinal shift, was typically 4% from the measured one and at worst 19% (12 crystals), but it gave a stable ferromagnet (hcp Co) a large imaginary mode in two programs."}, "notes": ["The force constants are from frozen waves at 12 distinct wavevectors, on a superlattice that is at least 11 Å across.", "The electrons are smeared by 0.15 eV, which weakens any anomaly that comes from the Fermi surface.", "The sums over the modes are given whether or not the crystal survives to each temperature, and leave out anharmonicity, thermal expansion, the electrons' part and the spins' part.", "The k-points can move a metal's low modes far: in our tests a denser mesh raised one by half in one metal, and made a large imaginary one real in another.", "An instability that the Fermi surface causes between the calculated wavevectors could be missed, as could a weak one to a uniform strain.", "The Debye temperature is that of a Debye spectrum with the same mean frequency, and can lie far from the usual one, which rests on the sound waves.", "The dispersion's lines are in the reciprocal axes of the conventional cell, and run from Γ up to the wave that doubles the primitive cell. A point with * is interpolated, which is least sure for the lowest branches, and can make a real mode imaginary.", "The remaining notes are on the crystal's structure and ground state.", "r²SCAN puts the magnetic metals Cr, Fe and Co too low in energy beside many of their compounds, so one that has been made can seem unstable, most of all where that element is among its competing phases.", "r²SCAN can give a metal moments that are too large, or that the real one lacks, and can choose the wrong order."], "values": {"has_imaginary_modes": false, "highest_frequency_cm-1": 418, "optical_frequencies_at_gamma_cm-1": [167, 167, 177, 177, 214, 220, 305, 305, 314, 314, 337, 337, 342, 352, 418], "frequencies_at_zone_boundary_cm-1": {"Z": [89, 89, 96, 96, 103, 140, 211, 211, 249, 292, 292, 327, 327, 332, 332, 333, 369, 411], "R": [150, 176, 184, 199, 223, 226, 229, 231, 244, 288, 288, 296, 316, 343, 350, 378, 392, 393], "X": [151, 179, 184, 198, 218, 226, 228, 239, 248, 285, 293, 294, 296, 356, 357, 375, 389, 391], "M": [176, 176, 214, 214, 226, 226, 230, 238, 258, 293, 328, 361, 361, 368, 368, 375, 386, 386], "A": [183, 183, 199, 199, 227, 233, 233, 240, 256, 293, 328, 356, 356, 374, 376, 376, 383, 383]}, "dispersion_cm-1": {"(ζ, 0, 0)": {"ζ = 0": [0, 0, 0, 167, 167, 177, 177, 214, 220, 305, 305, 314, 314, 337, 337, 342, 352, 418], "ζ = 1/8*": [71, 71, 93, 157, 159, 177, 183, 226, 226, 303, 309, 312, 326, 332, 337, 343, 361, 411], "ζ = 1/4": [135, 135, 142, 156, 170, 198, 201, 221, 234, 296, 307, 320, 323, 325, 351, 360, 375, 397], "ζ = 3/8*": [142, 167, 181, 195, 197, 216, 225, 227, 233, 289, 299, 303, 308, 343, 366, 369, 386, 390], "ζ = 1/2": [151, 179, 184, 198, 218, 226, 228, 239, 248, 285, 293, 294, 296, 356, 357, 375, 389, 391]}, "(ζ, ζ, 0)": {"ζ = 0": [0, 0, 0, 167, 167, 177, 177, 214, 220, 305, 305, 314, 314, 337, 337, 342, 352, 418], "ζ = 1/8*": [76, 99, 140, 156, 165, 172, 186, 228, 232, 305, 314, 322, 326, 333, 337, 347, 358, 404], "ζ = 1/4": [133, 167, 176, 191, 197, 203, 213, 233, 237, 314, 325, 334, 341, 346, 346, 351, 362, 386], "ζ = 3/8*": [168, 193, 211, 213, 214, 215, 227, 230, 243, 297, 336, 353, 355, 360, 360, 369, 378, 380], "ζ = 1/2": [176, 176, 214, 214, 226, 226, 230, 238, 258, 293, 328, 361, 361, 368, 368, 375, 386, 386]}, "(0, 0, ζ)": {"ζ = 0": [0, 0, 0, 167, 167, 177, 177, 214, 220, 305, 305, 314, 314, 337, 337, 342, 352, 418], "ζ = 1/8*": [24, 24, 30, 154, 154, 188, 188, 198, 231, 302, 302, 317, 317, 336, 336, 339, 356, 417], "ζ = 1/4*": [47, 47, 60, 135, 135, 177, 200, 200, 241, 297, 297, 321, 321, 335, 335, 336, 362, 415], "ζ = 3/8*": [70, 70, 87, 114, 114, 154, 208, 208, 247, 294, 294, 325, 325, 333, 333, 334, 367, 412], "ζ = 1/2": [89, 89, 96, 96, 103, 140, 211, 211, 249, 292, 292, 327, 327, 332, 332, 333, 369, 411]}}, "density_of_states": {"bin_width_cm-1": 25, "percent_of_modes": [0, 0, 0, 1, 2, 3, 6, 11, 15, 11, 0, 4, 11, 12, 14, 8, 1]}, "mean_frequency_cm-1": 269, "mean_frequency_by_element_cm-1": {"Mn": 212, "Co": 222, "Al": 319}, "debye_temperature_of_the_mean_frequency_K": 516, "widest_gap_cm-1": 27, "branch_groups": [{"branches": 9, "range_cm-1": [0, 258], "kinetic_energy_percent": {"Co": 56, "Mn": 29, "Al": 14}}, {"branches": 9, "range_cm-1": [285, 418], "kinetic_energy_percent": {"Al": 86, "Co": 10}}], "zero_point_energy_meV_per_atom": 50.0, "vibrational_free_energy_meV_per_atom": {"50 K": 50, "100 K": 49, "200 K": 40, "298 K": 22, "600 K": -74, "1000 K": -258}, "vibrational_entropy_J_per_K_mol_atoms": {"50 K": 0.6, "100 K": 4.0, "200 K": 13.6, "298 K": 21.6, "600 K": 37.7, "1000 K": 50.2}, "isochoric_heat_capacity_J_per_K_mol_atoms": {"50 K": 1.9, "100 K": 9.1, "200 K": 18.3, "298 K": 21.5, "600 K": 24.0, "1000 K": 24.6}, "isochoric_specific_heat_at_298_K_J_per_g_K": 0.509, "mean_on_site_force_constant_N_per_m": {"Mn": 157, "Co": 185, "Al": 169}, "rms_displacement_along_one_axis_at_298_K_Å": {"Mn": 0.064, "Co": 0.061, "Al": 0.065}, "rms_displacement_along_one_axis_at_0_K_Å": {"Mn": 0.04, "Co": 0.038, "Al": 0.046}, "rms_displacement_by_axis_at_298_K_Å": {"Mn": {"c": 0.059, "perpendicular to c": 0.067}, "Co": {"c": 0.063, "perpendicular to c": 0.06}, "Al": {"c": 0.064, "perpendicular to c": 0.065}}}, "structure": {"cell": {"a": 2.865, "c": 8.795}, "sites": [["Mn", "1a", 0, 0, 0], ["Co", "2g", 0, 0, 0.3399], ["Al", "1d", 0.5, 0.5, 0.5], ["Al", "2h", 0.5, 0.5, 0.1857]], "relaxed_in": "r²SCAN", "starting_structure": "a calculated one from the Alexandria database"}, "ground_state": {"method": "r²SCAN", "program": "dft", "energy_above_hull_meV_per_atom": 15, "magnetic_order": "antiferromagnetic"}, "notes_on_the_results": {"notes": ["The zone's boundary is listed only where a wave doubles the cell. The softest mode there has 69% of its kinetic energy on Co and 31% on Al, and moves the atoms mostly perpendicular to c.", "The forces are those of its calculated antiferromagnetic order at 0 K."]}, "run_times": {"this_property": ["r²SCAN single point, 42 runs (spin-polarised): from 17 s (12 atoms, 576 k-points) to 9.8 min (48 atoms, 144 k-points) on 16 vCPUs, summing to 2.1 h.", "phonopy, phonon spectrum and thermal properties from given force constants (6 atoms): 1 s on 4 vCPUs (Intel Xeon).", "phonopy, phonon density of states from given force constants (6 atoms): 1 s on 4 vCPUs (Intel Xeon).", "phonopy, phonon dispersion from given force constants (6 atoms): 1 s on 4 vCPUs (Intel Xeon).", "Together these used 33 vCPU-hours."]}}